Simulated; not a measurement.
{"material": "Hf₂Pd on Si(110)", "family": "metallic compounds on silicon and germanium", "design": {"semiconductor": "Si", "face": "(110)", "contact": "Hf2Pd"}, "name": "Hf₂Pd on Si(110)", "semiconductor": "Si", "semiconductor_face": "(110)", "contact": "Hf2Pd", "contact_structure": "relaxed from COD 1522586", "contact_space_group": "I4/mmm", "spin": "none, so any magnetic order is left out", "terminating_element": null, "segregated_element": null, "method": "Periodic cells of alternating semiconductor and contact, each with two interfaces and its own orientation of the contact, which takes the strain. The learned potential PET-MAD chose each cell's endings and arrangement. Our DFT code then relaxed all but the semiconductor's middle in r²SCAN (PAW, 480 eV). A barrier joins r²SCAN's Fermi level to the bulk's HSE06 band edges through the electrostatic potential in that middle, with spin–orbit coupling in the valence edge. It and the interface energy are means of the cell's two interfaces. The interface energy is against the bulk semiconductor and the strained contact, whose strain energy is the learned potential's, at the chemical potentials given, which are in the middle of any range that is left free, and against the pure element for any added atoms. That with no reservoir has each cell at the potentials that favour it least, of those that the two crystals allow. A relaxation has settled once its forces are under 0.12 eV/Å and the next step promises under 0.03 eV, or once they are under 0.35 eV/Å and two steps have gained under 0.03 eV.", "check_against_measurements": {"summary": "This method failed its comparison with measurements on such contacts. Against published barriers of 12 compound contacts on Si and Ge, half of them sputtered nitrides and most with one reading, it was 0.30 eV off (root mean square). The difference between two contacts was 0.36 eV off, which is worse than the 0.26 eV of predicting none, and had the right sign in only 7 of 18 pairs that differ by 0.2 eV or more. Three of the nitrides, including the worst miss, had an amorphous layer at the interface, which the calculation lacks, but it fails without them too. SiGe and interface energies are unchecked. So these values are this method's, and aren't known to be a real contact's.", "properties": {}}, "notes": ["every interface is clean and at 0 K; the search lets the outer 3 to 4 Å of each crystal mix, which for a reactive metal can take up most or all of the contact, as that may be only 11 Å thick", "the search is short and can miss the lowest arrangement, and the barriers have no image lowering or band bending", "the k-mesh is shifted to leave out the zone's centre, so states at a band's very edge aren't sampled; a negative barrier means that the Fermi level lies in the band, and its size is rough", "VASP supplied the band edges' small steps from the k-mesh to the true extrema, and the spin–orbit shift"], "caution": "Some of these results are doubtful; see the notes after them.", "electron_barrier_eV": 0.31, "hole_barrier_eV": 0.81, "hse06_band_gap_eV": 1.12, "interface_energy_J_per_m2": 0.29, "interface_energy_with_no_reservoir_J_per_m2": 0.39, "values_are": "means over the cells", "cells_without_a_result": 0, "barrier_standard_error_eV": 0.13, "barrier_standard_error_is": "from these cells' scatter", "chemical_potentials_against_the_elements_eV": {"Si": 0.0, "Hf": -0.39, "Pd": -0.78}, "cells": [{"contact_face": "(001)", "contact_strains_percent": [1.9, -3.9], "area_angstrom2": 62.8, "formula": "Hf39Pd19Si78", "electron_barrier_eV": 0.44, "hole_barrier_eV": 0.67, "interface_energy_J_per_m2": 0.21, "rough_electron_barriers_at_the_semiconductors_upper_and_lower_faces_from_the_field_in_its_middle_eV": [0.37, 0.52], "k_mesh": [4, 4, 1], "largest_force_eV_per_angstrom": 0.11, "relaxation_settled": true, "thickest_mixed_layer_angstrom": 1.4, "contact_atoms": 58, "contact_atoms_over_3.6_angstrom_from_the_semiconductors": 37, "structure_from_the_learned_potential": {"lattice_angstrom": [[3.846, 5.44, 0.0], [-7.693, 5.44, 0.0], [-0.781, 0.833, 41.966]], "species": ["Pd", "Pd", "Pd", "Pd", "Pd", "Pd", "Hf", "Hf", "Hf", "Hf", "Hf", "Hf", "Si", "Si", "Si", "Si", "Si", "Hf", "Si", "Pd", "Si", "Si", "Si", "Si", "Si", "Si", "Si", "Si", "Si", "Si", "Si", "Si", "Si", "Si", "Si", "Si", "Si", "Si", "Si", "Si", "Si", "Si", "Si", "Si", "Si", "Si", "Si", "Si", "Si", "Si", "Si", "Si", "Si", "Si", "Si", "Si", "Si", "Si", "Si", "Si", "Si", "Si", "Si", "Si", "Si", "Si", "Si", "Si", "Si", "Si", "Si", "Si", "Si", "Si", "Si", "Si", "Si", "Si", "Si", "Si", "Si", "Si", "Si", "Si", "Si", "Si", "Hf", "Hf", "Si", "Si", "Si", "Si", "Si", "Si", "Hf", "Hf", "Hf", "Hf", "Hf", "Hf", "Pd", "Pd", "Pd", "Pd", "Pd", "Pd", "Hf", "Hf", "Hf", "Hf", "Hf", "Hf", "Hf", "Hf", "Hf", "Hf", "Hf", "Hf", "Pd", "Pd", "Pd", "Pd", "Pd", "Pd", "Hf", "Hf", "Hf", "Hf", "Hf", "Hf", "Hf", "Hf", "Hf", "Hf", "Hf", "Hf"], "cartesian_positions_angstrom": [[-0.322, 8.617, -15.738], [1.951, 6.793, -15.646], [-5.24, 7.705, -15.513], [0.264, 4.237, -15.419], [-6.948, 5.209, -15.489], [-2.576, 5.691, -15.123], [-1.748, 3.463, -13.879], [2.409, 4.808, -13.797], [-0.304, 6.718, -13.703], [-3.417, 7.749, -13.591], [-4.939, 4.63, -13.651], [0.801, 1.756, -13.288], [-1.736, 1.417, -12.094], [0.223, 4.46, -12.139], [-3.384, 10.018, -11.826], [-3.334, 3.182, -11.819], [-4.728, 6.354, -11.685], [-2.218, 5.504, -11.642], [-1.704, 8.118, -11.582], [2.196, 3.143, -11.404], [1.909, 6.616, -9.726], [-0.053, 5.309, -9.74], [-3.792, 10.809, -9.605], [-5.869, 6.956, -9.558], [-1.848, 6.94, -9.462], [-3.873, 5.64, -9.479], [-1.926, 2.656, -7.819], [-0.047, 4.066, -7.735], [-3.788, 4.095, -7.703], [-3.824, 9.52, -7.663], [1.912, 2.791, -7.63], [-1.874, 8.234, -7.568], [-1.907, 6.784, -5.733], [-5.762, 6.801, -5.76], [-1.936, 1.367, -5.814], [-3.833, 5.443, -5.767], [0.0, 0.02, -5.762], [-0.006, 5.422, -5.792], [-3.846, 4.08, -3.846], [-3.846, 9.519, -3.846], [0.0, 4.08, -3.846], [-1.923, 8.159, -3.846], [1.923, 2.72, -3.846], [-1.923, 2.72, -3.846], [-1.923, 6.8, -1.923], [-5.77, 6.8, -1.923], [-1.923, 1.36, -1.923], [-3.846, 5.44, -1.923], [0.0, 0.0, -1.923], [0.0, 5.44, -1.923], [-3.846, 4.08, 0.0], [-3.846, 9.519, 0.0], [0.0, 4.08, 0.0], [-1.923, 8.159, 0.0], [1.923, 2.72, 0.0], [-1.923, 2.72, 0.0], [-1.923, 6.8, 1.923], [-5.77, 6.8, 1.923], [-1.923, 1.36, 1.923], [-3.846, 5.44, 1.923], [0.0, 0.0, 1.923], [0.0, 5.44, 1.923], [-3.846, 4.08, 3.846], [-3.846, 9.519, 3.846], [0.0, 4.08, 3.846], [-1.923, 8.159, 3.846], [1.923, 2.72, 3.846], [-1.923, 2.72, 3.846], [-1.949, 6.769, 5.763], [-5.76, 6.83, 5.784], [-1.916, 1.342, 5.769], [-3.869, 5.421, 5.762], [0.021, 0.028, 5.732], [-0.009, 5.43, 5.807], [-3.886, 3.955, 7.599], [1.952, 2.793, 7.704], [-1.903, 2.718, 7.685], [-3.82, 9.591, 7.661], [-0.007, 4.122, 7.796], [-1.996, 8.097, 7.705], [-3.886, 5.229, 9.513], [-5.651, 6.81, 9.582], [0.058, 0.134, 9.552], [-0.085, 5.551, 9.723], [-2.1, 6.766, 9.689], [-1.956, 1.496, 9.69], [2.058, 4.551, 11.202], [-2.539, 9.058, 11.143], [-3.796, 4.002, 11.583], [-5.094, 7.54, 11.761], [-1.966, 2.318, 11.925], [-0.286, 5.164, 12.224], [-2.92, 6.631, 12.378], [-7.521, 5.757, 12.524], [0.495, 2.85, 13.407], [-0.765, 7.698, 13.478], [-5.118, 5.518, 13.576], [-2.244, 4.332, 13.788], [-3.887, 8.845, 13.867], [1.719, 5.877, 13.954], [-7.374, 5.893, 15.223], [-2.892, 6.687, 15.173], [-2.794, 2.289, 15.769], [-0.44, 5.106, 15.583], [-5.186, 3.899, 15.694], [1.866, 3.256, 15.72], [-2.871, 4.596, 17.214], [-0.371, 2.681, 17.082], [-5.375, 6.345, 17.127], [-1.052, 7.184, 17.349], [1.644, 5.453, 17.304], [-3.531, 9.044, 17.255], [-5.13, 4.114, 19.247], [-2.54, 2.293, 19.245], [-7.651, 5.935, 19.253], [-3.262, 6.763, 19.36], [-0.652, 4.914, 19.296], [-5.804, 8.564, 19.235], [-3.527, 9.124, 20.916], [-0.944, 7.31, 20.919], [1.651, 5.438, 20.928], [-5.525, 6.283, 21.103], [-2.97, 4.455, 21.09], [-0.328, 2.64, 21.11], [-5.2, 4.028, 22.801], [-2.605, 2.198, 22.726], [-7.715, 5.815, 22.806], [-3.239, 6.83, 22.686], [-0.639, 4.979, 22.637], [-5.752, 8.597, 22.754], [-3.56, 9.004, 24.95], [-1.051, 7.149, 24.759], [1.575, 5.374, 24.771], [-5.435, 6.339, 24.827], [-2.849, 4.552, 24.658], [-0.386, 2.738, 24.745]]}, "structure_relaxed_in_r2scan": {"lattice_angstrom": [[3.846, 5.44, 0.0], [-7.693, 5.44, 0.0], [-0.781, 0.835, 42.021]], "species": ["Pd", "Pd", "Pd", "Pd", "Pd", "Pd", "Hf", "Hf", "Hf", "Hf", "Hf", "Hf", "Si", "Si", "Si", "Si", "Si", "Hf", "Si", "Pd", "Si", "Si", "Si", "Si", "Si", "Si", "Si", "Si", "Si", "Si", "Si", "Si", "Si", "Si", "Si", "Si", "Si", "Si", "Si", "Si", "Si", "Si", "Si", "Si", "Si", "Si", "Si", "Si", "Si", "Si", "Si", "Si", "Si", "Si", "Si", "Si", "Si", "Si", "Si", "Si", "Si", "Si", "Si", "Si", "Si", "Si", "Si", "Si", "Si", "Si", "Si", "Si", "Si", "Si", "Si", "Si", "Si", "Si", "Si", "Si", "Si", "Si", "Si", "Si", "Si", "Si", "Hf", "Hf", "Si", "Si", "Si", "Si", "Si", "Si", "Hf", "Hf", "Hf", "Hf", "Hf", "Hf", "Pd", "Pd", "Pd", "Pd", "Pd", "Pd", "Hf", "Hf", "Hf", "Hf", "Hf", "Hf", "Hf", "Hf", "Hf", "Hf", "Hf", "Hf", "Pd", "Pd", "Pd", "Pd", "Pd", "Pd", "Hf", "Hf", "Hf", "Hf", "Hf", "Hf", "Hf", "Hf", "Hf", "Hf", "Hf", "Hf"], "cartesian_positions_angstrom": [[-0.295, 8.602, -15.757], [1.981, 6.779, -15.66], [-5.214, 7.753, -15.589], [0.224, 4.23, -15.491], [-6.974, 5.198, -15.498], [-2.582, 5.68, -15.099], [-1.749, 3.454, -13.862], [2.347, 4.785, -13.761], [-0.316, 6.718, -13.674], [-3.425, 7.753, -13.621], [-4.928, 4.614, -13.639], [0.782, 1.71, -13.298], [-1.735, 1.429, -12.086], [0.177, 4.401, -12.079], [-3.357, 9.985, -11.835], [-3.348, 3.186, -11.746], [-4.765, 6.34, -11.697], [-2.238, 5.497, -11.626], [-1.726, 8.091, -11.618], [2.211, 3.135, -11.399], [1.931, 6.618, -9.729], [-0.046, 5.313, -9.741], [-3.764, 10.807, -9.602], [-5.857, 6.952, -9.542], [-1.869, 6.936, -9.453], [-3.873, 5.62, -9.47], [-1.925, 2.653, -7.819], [-0.053, 4.071, -7.734], [-3.792, 4.095, -7.693], [-3.82, 9.524, -7.659], [1.911, 2.805, -7.616], [-1.88, 8.23, -7.563], [-1.904, 6.786, -5.731], [-5.761, 6.802, -5.762], [-1.937, 1.369, -5.815], [-3.828, 5.442, -5.765], [-0.003, 0.02, -5.762], [-0.006, 5.421, -5.792], [-3.846, 4.08, -3.846], [-3.846, 9.519, -3.846], [0.0, 4.08, -3.846], [-1.923, 8.159, -3.846], [1.923, 2.72, -3.846], [-1.923, 2.72, -3.846], [-1.923, 6.8, -1.923], [-5.77, 6.8, -1.923], [-1.923, 1.36, -1.923], [-3.846, 5.44, -1.923], [0.0, 0.0, -1.923], [0.0, 5.44, -1.923], [-3.846, 4.08, 0.0], [-3.846, 9.519, 0.0], [0.0, 4.08, 0.0], [-1.923, 8.159, 0.0], [1.923, 2.72, 0.0], [-1.923, 2.72, 0.0], [-1.923, 6.8, 1.923], [-5.77, 6.8, 1.923], [-1.923, 1.36, 1.923], [-3.846, 5.44, 1.923], [0.0, 0.0, 1.923], [0.0, 5.44, 1.923], [-3.846, 4.08, 3.846], [-3.846, 9.519, 3.846], [0.0, 4.08, 3.846], [-1.923, 8.159, 3.846], [1.923, 2.72, 3.846], [-1.923, 2.72, 3.846], [-1.941, 6.767, 5.753], [-5.767, 6.828, 5.779], [-1.91, 1.346, 5.772], [-3.869, 5.425, 5.754], [0.015, 0.019, 5.725], [0.001, 5.425, 5.812], [-3.872, 3.96, 7.59], [1.953, 2.767, 7.704], [-1.898, 2.719, 7.686], [-3.831, 9.573, 7.638], [0.003, 4.114, 7.807], [-1.986, 8.103, 7.678], [-3.823, 5.244, 9.487], [-5.638, 6.748, 9.557], [0.036, 0.103, 9.524], [-0.076, 5.561, 9.736], [-2.068, 6.814, 9.682], [-1.931, 1.506, 9.695], [2.059, 4.577, 11.273], [-2.531, 9.104, 11.148], [-3.787, 4.081, 11.582], [-5.211, 7.508, 11.732], [-1.912, 2.308, 11.94], [-0.32, 5.197, 12.226], [-2.919, 6.598, 12.365], [-7.503, 5.791, 12.54], [0.487, 2.89, 13.43], [-0.765, 7.742, 13.425], [-5.105, 5.549, 13.615], [-2.269, 4.32, 13.784], [-3.958, 8.82, 13.776], [1.705, 5.907, 13.939], [-7.378, 5.905, 15.212], [-2.843, 6.764, 15.234], [-2.832, 2.289, 15.772], [-0.452, 5.106, 15.557], [-5.174, 3.927, 15.714], [1.878, 3.238, 15.75], [-2.89, 4.58, 17.285], [-0.368, 2.692, 17.115], [-5.412, 6.34, 17.202], [-1.025, 7.206, 17.386], [1.628, 5.438, 17.314], [-3.526, 9.046, 17.263], [-5.142, 4.105, 19.286], [-2.551, 2.267, 19.261], [-7.676, 5.923, 19.262], [-3.256, 6.791, 19.362], [-0.642, 4.918, 19.296], [-5.812, 8.577, 19.231], [-3.546, 9.113, 20.955], [-0.952, 7.283, 21.002], [1.641, 5.426, 20.989], [-5.53, 6.298, 21.1], [-2.918, 4.466, 21.054], [-0.315, 2.644, 21.119], [-5.181, 4.05, 22.81], [-2.595, 2.21, 22.779], [-7.702, 5.831, 22.855], [-3.245, 6.82, 22.705], [-0.631, 4.955, 22.701], [-5.765, 8.592, 22.832], [-3.541, 9.005, 24.943], [-1.034, 7.169, 24.745], [1.583, 5.385, 24.792], [-5.43, 6.331, 24.85], [-2.861, 4.558, 24.684], [-0.38, 2.713, 24.782]]}}, {"contact_face": "(101)", "contact_strains_percent": [-3.7, -5.9], "area_angstrom2": 83.7, "formula": "Hf44Pd20Si101", "electron_barrier_eV": 0.18, "hole_barrier_eV": 0.94, "interface_energy_J_per_m2": 0.38, "depth_of_the_deepest_atom_whose_bonding_differs_from_the_bulks_angstrom": 3.9, "k_mesh": [4, 4, 1], "largest_force_eV_per_angstrom": 0.075, "relaxation_settled": true, "thickest_mixed_layer_angstrom": 2.5, "contact_atoms": 64, "contact_atoms_over_3.6_angstrom_from_the_semiconductors": 30, "structure_from_the_learned_potential": {"lattice_angstrom": [[7.693, 5.44, 0.0], [-7.693, 5.44, 0.0], [1.456, 2.23, 37.167]], "species": ["Hf", "Hf", "Hf", "Hf", "Hf", "Pd", "Pd", "Pd", "Pd", "Pd", "Hf", "Si", "Hf", "Si", "Si", "Hf", "Hf", "Si", "Si", "Hf", "Si", "Si", "Hf", "Si", "Hf", "Si", "Si", "Si", "Si", "Si", "Si", "Si", "Si", "Si", "Si", "Si", "Si", "Si", "Si", "Si", "Si", "Si", "Si", "Si", "Si", "Si", "Si", "Si", "Si", "Si", "Si", "Si", "Si", "Si", "Si", "Si", "Si", "Si", "Si", "Si", "Si", "Si", "Si", "Si", "Si", "Si", "Si", "Si", "Si", "Si", "Si", "Si", "Si", "Si", "Si", "Si", "Si", "Si", "Si", "Si", "Si", "Si", "Si", "Si", "Si", "Si", "Si", "Si", "Si", "Si", "Si", "Si", "Si", "Si", "Si", "Si", "Si", "Si", "Si", "Si", "Si", "Si", "Si", "Si", "Si", "Si", "Si", "Si", "Si", "Si", "Si", "Si", "Hf", "Hf", "Si", "Si", "Si", "Si", "Hf", "Hf", "Hf", "Si", "Si", "Hf", "Hf", "Pd", "Pd", "Pd", "Pd", "Pd", "Hf", "Hf", "Hf", "Hf", "Hf", "Hf", "Hf", "Hf", "Hf", "Hf", "Pd", "Pd", "Pd", "Pd", "Pd", "Hf", "Hf", "Hf", "Hf", "Hf", "Hf", "Hf", "Hf", "Hf", "Hf", "Pd", "Pd", "Pd", "Pd", "Pd", "Hf", "Hf", "Hf", "Hf", "Hf"], "cartesian_positions_angstrom": [[1.246, 1.466, -14.86], [-3.354, 6.93, -14.864], [-0.382, 6.872, -14.729], [-1.807, 1.434, -14.657], [2.733, 7.02, -14.624], [0.943, 9.252, -13.956], [-3.065, 3.757, -13.928], [-0.202, 3.836, -13.912], [2.8, 3.938, -13.759], [-2.036, 9.384, -13.625], [-4.87, 5.388, -12.701], [1.378, 2.413, -12.36], [1.13, 5.6, -12.24], [-3.516, 7.826, -12.3], [-0.464, 8.05, -12.212], [7.425, 5.601, -12.141], [4.196, 6.149, -12.057], [-1.355, 2.663, -12.096], [2.064, 8.132, -11.997], [-1.831, 5.611, -11.96], [-3.485, 3.432, -11.365], [2.811, 3.865, -10.919], [-2.153, 9.178, -10.406], [-5.798, 6.268, -10.385], [0.36, 2.873, -9.943], [5.808, 6.74, -9.769], [1.971, 6.918, -9.796], [0.014, 5.548, -9.67], [-3.792, 5.189, -9.751], [-2.003, 6.693, -9.445], [-0.032, 10.785, -9.467], [3.817, 5.556, -9.324], [1.89, 2.705, -7.742], [-1.879, 2.751, -7.786], [1.936, 8.139, -7.77], [-1.958, 8.143, -7.612], [0.03, 4.2, -7.632], [-3.847, 4.036, -7.725], [0.01, 9.445, -7.606], [3.805, 4.044, -7.566], [1.951, 6.812, -5.802], [-1.964, 6.769, -5.724], [-1.883, 1.394, -5.819], [1.909, 1.365, -5.798], [-3.876, 5.412, -5.796], [0.001, 0.0, -5.75], [0.003, 5.502, -5.721], [3.887, 5.477, -5.73], [-3.846, 4.08, -3.846], [0.0, 9.519, -3.846], [0.0, 4.08, -3.846], [3.846, 4.08, -3.846], [-1.923, 8.159, -3.846], [1.923, 2.72, -3.846], [1.923, 8.159, -3.846], [-1.923, 2.72, -3.846], [-1.923, 6.8, -1.923], [1.923, 1.36, -1.923], [1.923, 6.8, -1.923], [-1.923, 1.36, -1.923], [-7.693, 5.44, -1.923], [3.846, 5.44, -1.923], [-3.846, 5.44, -1.923], [0.0, 5.44, -1.923], [0.0, 9.519, 0.0], [3.846, 4.08, 0.0], [-3.846, 4.08, 0.0], [0.0, 4.08, 0.0], [1.923, 2.72, 0.0], [-1.923, 2.72, 0.0], [-1.923, 8.159, 0.0], [1.923, 8.159, 0.0], [1.923, 1.36, 1.923], [-1.923, 1.36, 1.923], [-1.923, 6.8, 1.923], [1.923, 6.8, 1.923], [3.846, 5.44, 1.923], [0.0, 5.44, 1.923], [-7.693, 5.44, 1.923], [-3.846, 5.44, 1.923], [3.846, 4.08, 3.846], [0.0, 4.08, 3.846], [0.0, 9.519, 3.846], [-3.846, 4.08, 3.846], [-1.923, 2.72, 3.846], [1.923, 8.159, 3.846], [1.923, 2.72, 3.846], [-1.923, 8.159, 3.846], [-1.926, 1.4, 5.781], [1.907, 6.81, 5.802], [1.931, 1.372, 5.803], [-1.928, 6.74, 5.727], [0.019, 5.421, 5.803], [-3.876, 5.422, 5.802], [3.844, 5.481, 5.718], [-0.005, 0.042, 5.718], [3.834, 4.021, 7.541], [0.003, 9.464, 7.542], [-1.93, 2.84, 7.653], [-1.927, 8.125, 7.616], [0.035, 4.111, 7.772], [-3.894, 4.11, 7.769], [1.928, 8.134, 7.775], [1.906, 2.695, 7.78], [-1.929, 6.376, 9.195], [3.9, 5.441, 9.336], [-0.066, 10.882, 9.337], [5.763, 6.815, 9.431], [0.131, 5.353, 9.776], [-3.988, 5.352, 9.772], [2.084, 6.804, 9.764], [1.753, 1.361, 9.764], [-0.27, 8.256, 10.124], [-3.584, 8.258, 10.127], [-1.926, 2.988, 11.17], [0.131, 3.825, 11.847], [-3.992, 3.823, 11.834], [-1.928, 9.375, 11.909], [4.174, 6.233, 11.891], [-0.336, 0.794, 11.895], [-1.928, 5.808, 11.889], [1.194, 9.289, 12.089], [2.636, 3.856, 12.083], [1.152, 6.295, 12.251], [-5.008, 6.288, 12.249], [-0.534, 8.029, 13.473], [-3.334, 8.032, 13.47], [-1.926, 2.61, 13.659], [2.753, 8.04, 13.732], [1.1, 2.601, 13.734], [5.767, 5.008, 14.47], [-0.397, 4.919, 14.488], [-3.454, 4.918, 14.483], [-6.576, 4.961, 14.572], [2.726, 4.963, 14.57], [1.112, 7.202, 15.748], [4.24, 7.205, 15.843], [-1.931, 7.211, 15.735], [-0.394, 1.765, 15.837], [-4.959, 7.197, 15.762], [1.159, 3.928, 16.588], [4.26, 3.983, 16.637], [-1.928, 3.954, 16.595], [-0.429, 9.412, 16.628], [-5.002, 3.929, 16.586], [-6.523, 5.834, 18.009], [-3.46, 5.809, 18.022], [5.766, 5.849, 18.065], [-0.396, 5.824, 17.987], [2.668, 5.841, 18.024], [1.167, 8.266, 18.864], [-3.461, 2.85, 18.933], [-1.937, 8.236, 18.87], [-0.397, 2.838, 18.915], [2.688, 2.802, 18.891], [1.159, 4.704, 20.309], [4.235, 4.733, 20.239], [-1.915, 4.681, 20.41], [-0.393, 10.128, 20.227], [-5.028, 4.705, 20.391], [1.082, 1.433, 21.098], [-3.454, 6.86, 21.175], [5.747, 6.924, 21.2], [-0.357, 6.868, 21.053], [2.729, 6.931, 21.151]]}, "structure_relaxed_in_r2scan": {"lattice_angstrom": [[7.693, 5.44, 0.0], [-7.693, 5.44, 0.0], [1.476, 2.071, 37.166]], "species": ["Hf", "Hf", "Hf", "Hf", "Hf", "Pd", "Pd", "Pd", "Pd", "Pd", "Hf", "Si", "Hf", "Si", "Si", "Hf", "Hf", "Si", "Si", "Hf", "Si", "Si", "Hf", "Si", "Hf", "Si", "Si", "Si", "Si", "Si", "Si", "Si", "Si", "Si", "Si", "Si", "Si", "Si", "Si", "Si", "Si", "Si", "Si", "Si", "Si", "Si", "Si", "Si", "Si", "Si", "Si", "Si", "Si", "Si", "Si", "Si", "Si", "Si", "Si", "Si", "Si", "Si", "Si", "Si", "Si", "Si", "Si", "Si", "Si", "Si", "Si", "Si", "Si", "Si", "Si", "Si", "Si", "Si", "Si", "Si", "Si", "Si", "Si", "Si", "Si", "Si", "Si", "Si", "Si", "Si", "Si", "Si", "Si", "Si", "Si", "Si", "Si", "Si", "Si", "Si", "Si", "Si", "Si", "Si", "Si", "Si", "Si", "Si", "Si", "Si", "Si", "Si", "Hf", "Hf", "Si", "Si", "Si", "Si", "Hf", "Hf", "Hf", "Si", "Si", "Hf", "Hf", "Pd", "Pd", "Pd", "Pd", "Pd", "Hf", "Hf", "Hf", "Hf", "Hf", "Hf", "Hf", "Hf", "Hf", "Hf", "Pd", "Pd", "Pd", "Pd", "Pd", "Hf", "Hf", "Hf", "Hf", "Hf", "Hf", "Hf", "Hf", "Hf", "Hf", "Pd", "Pd", "Pd", "Pd", "Pd", "Hf", "Hf", "Hf", "Hf", "Hf"], "cartesian_positions_angstrom": [[1.251, 1.536, -14.96], [-3.4, 7.006, -14.965], [-0.434, 6.93, -14.772], [-1.806, 1.48, -14.677], [2.694, 7.098, -14.659], [0.79, 9.34, -13.941], [-3.048, 3.798, -13.96], [-0.191, 3.926, -13.953], [2.806, 4.03, -13.707], [-2.077, 9.465, -13.602], [-4.892, 5.411, -12.809], [1.285, 2.456, -12.436], [1.079, 5.635, -12.2], [-3.492, 7.846, -12.34], [-0.52, 8.068, -12.2], [7.396, 5.644, -12.084], [4.162, 6.218, -11.941], [-1.324, 2.736, -12.15], [2.0, 8.177, -12.069], [-1.876, 5.626, -11.855], [-3.503, 3.448, -11.409], [2.802, 3.871, -10.955], [-2.148, 9.193, -10.334], [-5.75, 6.278, -10.439], [0.368, 2.832, -9.931], [5.838, 6.726, -9.841], [1.98, 6.912, -9.814], [0.03, 5.515, -9.653], [-3.816, 5.186, -9.751], [-1.998, 6.642, -9.372], [0.03, 10.82, -9.446], [3.842, 5.583, -9.276], [1.889, 2.681, -7.728], [-1.85, 2.706, -7.829], [1.958, 8.13, -7.772], [-1.943, 8.112, -7.584], [0.06, 4.18, -7.614], [-3.806, 4.024, -7.728], [0.019, 9.438, -7.612], [3.805, 4.005, -7.58], [1.955, 6.803, -5.805], [-1.962, 6.756, -5.699], [-1.881, 1.39, -5.829], [1.913, 1.361, -5.794], [-3.873, 5.402, -5.796], [0.002, -0.007, -5.747], [0.006, 5.492, -5.72], [3.892, 5.461, -5.745], [-3.846, 4.08, -3.846], [0.0, 9.519, -3.846], [0.0, 4.08, -3.846], [3.846, 4.08, -3.846], [-1.923, 8.159, -3.846], [1.923, 2.72, -3.846], [1.923, 8.159, -3.846], [-1.923, 2.72, -3.846], [-1.923, 6.8, -1.923], [1.923, 1.36, -1.923], [1.923, 6.8, -1.923], [-1.923, 1.36, -1.923], [-7.693, 5.44, -1.923], [3.846, 5.44, -1.923], [-3.846, 5.44, -1.923], [0.0, 5.44, -1.923], [0.0, 9.519, 0.0], [3.846, 4.08, 0.0], [-3.846, 4.08, 0.0], [0.0, 4.08, 0.0], [1.923, 2.72, 0.0], [-1.923, 2.72, 0.0], [-1.923, 8.159, 0.0], [1.923, 8.159, 0.0], [1.923, 1.36, 1.923], [-1.923, 1.36, 1.923], [-1.923, 6.8, 1.923], [1.923, 6.8, 1.923], [3.846, 5.44, 1.923], [0.0, 5.44, 1.923], [-7.693, 5.44, 1.923], [-3.846, 5.44, 1.923], [3.846, 4.08, 3.846], [0.0, 4.08, 3.846], [0.0, 9.519, 3.846], [-3.846, 4.08, 3.846], [-1.923, 2.72, 3.846], [1.923, 8.159, 3.846], [1.923, 2.72, 3.846], [-1.923, 8.159, 3.846], [-1.923, 1.412, 5.797], [1.902, 6.815, 5.805], [1.942, 1.378, 5.806], [-1.925, 6.767, 5.757], [0.014, 5.423, 5.808], [-3.864, 5.424, 5.806], [3.843, 5.488, 5.71], [0.004, 0.048, 5.708], [3.817, 4.054, 7.537], [0.027, 9.494, 7.533], [-1.924, 2.85, 7.688], [-1.924, 8.172, 7.64], [0.055, 4.129, 7.798], [-3.903, 4.129, 7.792], [1.934, 8.121, 7.787], [1.91, 2.68, 7.791], [-1.923, 6.364, 9.13], [3.876, 5.455, 9.335], [-0.033, 10.895, 9.33], [5.77, 6.777, 9.434], [0.159, 5.409, 9.788], [-4.009, 5.405, 9.782], [2.143, 6.88, 9.827], [1.702, 1.436, 9.828], [-0.267, 8.233, 10.074], [-3.58, 8.228, 10.072], [-1.918, 3.036, 11.138], [0.172, 3.786, 11.824], [-4.02, 3.779, 11.795], [-1.926, 9.406, 11.877], [4.198, 6.316, 11.871], [-0.347, 0.872, 11.87], [-1.924, 5.744, 11.798], [1.092, 9.327, 12.092], [2.726, 3.902, 12.055], [1.147, 6.273, 12.245], [-4.998, 6.254, 12.245], [-0.559, 8.015, 13.426], [-3.338, 8.044, 13.425], [-1.922, 2.728, 13.629], [2.679, 8.096, 13.705], [1.204, 2.647, 13.706], [5.775, 4.985, 14.497], [-0.37, 4.921, 14.489], [-3.477, 4.922, 14.486], [-6.573, 4.975, 14.624], [2.733, 4.98, 14.607], [1.091, 7.208, 15.73], [4.244, 7.198, 15.783], [-1.932, 7.173, 15.702], [-0.391, 1.762, 15.776], [-4.934, 7.2, 15.76], [1.151, 3.867, 16.604], [4.277, 3.938, 16.674], [-1.922, 3.915, 16.545], [-0.44, 9.351, 16.68], [-4.983, 3.855, 16.606], [-6.523, 5.843, 17.963], [-3.456, 5.783, 17.987], [5.77, 5.864, 18.003], [-0.393, 5.81, 17.946], [2.664, 5.855, 17.973], [1.171, 8.246, 18.865], [-3.447, 2.822, 18.936], [-1.948, 8.19, 18.854], [-0.404, 2.82, 18.904], [2.682, 2.778, 18.881], [1.142, 4.686, 20.291], [4.236, 4.746, 20.125], [-1.887, 4.592, 20.466], [-0.406, 10.116, 20.152], [-5.051, 4.64, 20.38], [1.095, 1.366, 21.048], [-3.468, 6.757, 21.107], [5.753, 6.86, 21.175], [-0.378, 6.82, 21.01], [2.73, 6.87, 21.111]]}}], "notes_on_the_results": {"notes": ["in 1 of its 2 cells the two crystals have mixed, so the interface isn't abrupt: the barrier there is that of the mixed layer found, and not of the contact's own crystal and face, and the interface energy includes the heat of that reaction, as far as this thin cell and short search let it go", "the search could add or remove atoms at the chemical potentials given, as if from a reservoir, and the interface energy includes what that gained; had the two crystals been their only source, with pure elements left over, the same cells would give 0.39 J/m², or less if those elements reacted in turn"]}, "run_times": ["structure search with the learned potential PET-MAD, 3 runs (136 to 165 atoms): 703 to 972 s each on 16 vCPUs (AMD EPYC).", "r²SCAN relaxation in our DFT code, 2 runs (136 to 165 atoms): 146 to 365 s each on 16 vCPUs (AMD EPYC).", "r²SCAN single point in our DFT code (136 atoms): 1,381 s on 16 vCPUs (AMD EPYC).", "r²SCAN single point in our DFT code (165 atoms): 312 s on 16 vCPUs (AMD EPYC)."]}